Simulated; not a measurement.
{"formula": "Y6MnAl2", "space_group": "P-62m", "property": "orbital make-up of the electronic states", "method": {"name": "r²SCAN, with Löwdin's projections of the states", "program": "our DFT code", "known_error": "In our tests on 61 crystals, our DFT code and VASP agreed within 0.05 eV on a centre and 1 point on a share nine times in ten, but another choice of orbitals often changes a share by 10 to 60% of itself, and typically moves a centre by 0.1 eV, or by 0.3 for an early metal's d and 0.7 for a metal's p."}, "notes": ["Our DFT code projects the states on free atoms' orbitals, made orthogonal by Löwdin's method, and our own script averages over energy, so counts and shares are approximate.", "A shell's centre is the mean energy of the middle 80% of its filled states, over all its element's atoms, and its marks are the means around their 10% and 90% points. Its count includes its share of the bonds, so a formally empty shell has one too.", "Energies are from the Fermi level, and states are counted down to −12 eV, or −17 for Y 4d and Al 3p. A shell may have gaps between its marks, so its centre is a mean and needn't be a level. Weight in a distant band can pull a mark far out, and the centre too.", "Densities of states are of both spins, and are converged to about 5%, except beside narrow peaks and in dips. Those at the Fermi level are averaged over about 0.1 eV, so beside a steep edge they take in its tail.", "The rest of the states lies in shells that aren't named, such as most elements' outer s, or in no orbital, as between the atoms. Most metals' empty p shells aren't projected on, so their neighbours' counts and shares take in part of that weight.", "The d shell of Y is wide enough to take in part of the neighbours' states, so its weight in the filled states and at the Fermi level can be too high.", "The remaining notes are on the crystal's structure and ground state.", "r²SCAN can give a metal moments that are too large, or that the real one lacks, and can choose the wrong order."], "values": {"filled_shells": {"Y 4d": {"electrons_per_atom": 2.0, "centre_eV": -1.26, "lower_mark_eV": -3.5, "upper_mark_eV": -0.3}, "Mn 3d": {"electrons_per_atom": 5.5, "centre_eV": -3.38, "lower_mark_eV": -3.7, "upper_mark_eV": -1.4}, "Al 3p": {"electrons_per_atom": 2.5, "centre_eV": -1.38, "lower_mark_eV": -3.1, "upper_mark_eV": -0.4}}, "states_at_the_fermi_level_per_eV_per_atom": 0.59, "mean_states_per_eV_per_atom_in_ranges_from_the_fermi_level": {"−1.5 to 0 eV": 0.96, "−0.3 to 0 eV": 0.75, "0 to 0.3 eV": 0.79, "0 to 1.5 eV": 1.05}, "shares_at_the_fermi_level_percent": {"Y 4d": 70, "Al 3p": 13, "Mn 3d": 7, "the rest": 10}, "states_at_the_fermi_level_per_eV_per_atom_of_its_element": {"Y 4d": 0.62, "Mn 3d": 0.35, "Al 3p": 0.35}}, "structure": {"cell": {"a": 8.586, "c": 3.896}, "sites": [["Y", "3f", 0.4009, 0, 0], ["Y", "3g", 0.7421, 0, 0.5], ["Mn", "1a", 0, 0, 0], ["Al", "2d", "1/3", "2/3", 0.5]], "relaxed_in": "r²SCAN", "starting_structure": "a calculated one from the Alexandria database"}, "ground_state": {"method": "r²SCAN", "program": "our DFT code", "energy_above_hull_meV_per_atom": 38, "magnetic_order": "ferrimagnetic"}, "notes_on_the_results": {"notes": ["Within 1.5 eV of the Fermi level the density of states, per eV and atom and averaged over about 0.1 eV, is highest (1.49) at −0.70 eV. It stays above half of that from −1.13 to −0.12 eV. Within 1.5 eV of the Fermi level it is lowest (0.59) at the Fermi level."]}, "run_times": {"this_property": ["Our DFT code, r²SCAN single point with density of states (9 atoms, 225 k-points, 1,377-point k-mesh for the density of states, spin-polarised): 57 s on 16 vCPUs (AMD EPYC)."]}}